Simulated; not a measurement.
{"formula": "Mn7SiO12", "space_group": "I4_1/acd", "property": "the elastic constants, and the bulk, shear and Young's moduli", "method": {"name": "small strains, starting from the crystal as relaxed in optB88-vdW", "program": "VASP 6.6.1", "run_in": "optB88-vdW", "as_run": ["VASP strained the relaxed crystal, in optB88-vdW."], "in_general": "The cell is strained slightly along each independent direction, its atoms are relaxed, and the elastic constants are read from the stresses, in the ground state's own method and magnetic order. The moduli are Hill's means for a dense polycrystal at 0 K. They say how a perfect crystal gives at first, and nothing of when it yields or breaks. Our DFT code, VASP or ABINIT gives the forces and stresses, and our own scripts fit the constants to them. Outside our DFT code they also relax the atoms, and they correct VASP's stress for its cutoff."}, "notes": ["VASP strained the relaxed crystal, in optB88-vdW."], "values": {"bulk_modulus_in_GPa": null, "shear_modulus_in_GPa": null, "Young's_modulus_in_GPa": null}, "structure": {"origin_choice": 2, "cell": {"a": 9.488, "c": 18.667}, "sites": [["Mn", "8b", 0, 0.25, 0.125], ["Mn", "16c", 0, 0, 0], ["Mn", "16e", 0.0358, 0, 0.25], ["Mn", "16f", 0.2309, 0.4809, 0.125], ["Si", "8a", 0, 0.25, 0.375], ["O", "32g", 0.0737, 0.1306, 0.9257], ["O", "32g", 0.097, 0.1023, 0.6934], ["O", "32g", 0.1474, 0.0682, 0.0563]], "relaxed_in": "optB88-vdW", "starting_structure": "a measured one from the Crystallography Open Database"}, "notes_on_the_results": {"notes": ["Stiffness: no result. A strained cell's calculation didn't finish."]}, "run_times": {"this_calculation": ["The learned potential PET-OMat, finite-difference Hessian to precondition DFT's relaxation (80 atoms): 72 s on 4 vCPUs (AMD EPYC).", "VASP, optB88-vdW relaxation in a fixed cell for the elastic constants, unfinished (80 atoms, 5×5×5 k-mesh, spin-polarised): 5.0 h on 32 vCPUs (AMD EPYC).", "Together these used 160 vCPU-hours."]}}